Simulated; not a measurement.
{"formula": "Ir4PdB4", "space_group": "P-1", "property": "optical response and colour of a metal", "method": {"name": "r²SCAN", "program": "dft", "known_error": "In our tests on 21 metals, its reflectance near 633 nm missed the measured one by 4 percentage points in the median, but by 19 to 28 in copper, TiN and AuAl₂, and in an earlier test by 38 in VN."}, "notes": ["The spectrum is that of independent particles, without local fields or spin–orbit coupling. The free electrons' damping isn't calculated, but taken as 0.1 eV. The transitions between bands are smeared by 0.1 eV, and their lifetimes, which would smooth peaks and dips, are left out.", "A reflectance is a flat surface's at normal incidence, and the colour is that of its mirror reflection in daylight. They and ε are means over polarisations. The film is free-standing and has that mean ε, and the sunlight is AM1.5G. The sphere is far smaller than the wavelength, and a value for a range is a mean over photon energy.", "The lowest plasmon is taken as the first energy at which ε₁ rises through zero with an ε₂ under 2, or under 5 if that zero is sharp. The strongest peak of energy loss can lie far higher. Over 8 eV ε₁ often grazes zero, so the plasmon can be many eV wide, and another zero could have counted. Its energy hasn't been tested against measurement."], "values": {"unscreened_plasma_energy_of_free_electrons_eV": 3.2, "least_unscreened_plasma_energy_over_polarisations_eV": 2.61, "polarisation_of_plasmon_and_onset": "in the direction in which the crystal conducts best", "lowest_plasmon_eV": 23.6, "interband_onset_eV": null, "reflectance_percent": {"450 nm": 43, "550 nm": 46, "633 nm": 47, "650 nm": 47}, "permittivity_at_633_nm": {"ε1": 6.1, "ε2": 17}, "interband_ε2": {"0.5 eV": 46, "0.75 eV": 38, "1 eV": 24, "1.25 eV": 21, "1.5 eV": 18, "2 eV": 17, "3 eV": 13, "5 eV": 9.9}, "colour_CIELAB": {"L*": 73, "a*": 0, "b*": 2, "C*": 2}, "sunlight_absorbed_by_an_opaque_piece_percent": 50, "daylight_through_a_10_nm_film_percent": 27, "width_of_hyperbolic_range_eV": 0.0, "absorption_of_a_small_sphere_in_water_um2_per_um3": {"400 to 700 nm": 14, "700 to 1350 nm": 6.0}, "mean_interband_ε2_from_800_to_2500_nm": 29}, "structure": {"cell": {"a": 3.971, "b": 5.599, "c": 5.637, "alpha": 94.36, "beta": 104.84, "gamma": 106.41}, "sites": [["Ir", "2i", 0.1619, 0.4481, 0.8244], ["Ir", "2i", 0.4596, 0.2426, 0.499], ["Pd", "1a", 0, 0, 0], ["B", "2i", 0.0591, 0.8872, 0.4033], ["B", "2i", 0.2831, 0.4054, 0.1973]], "relaxed_in": "r²SCAN", "starting_structure": "a calculated one from the Alexandria database"}, "ground_state": {"method": "r²SCAN", "program": "dft", "energy_above_hull_meV_per_atom": 31, "magnetic_order": "none"}, "notes_on_the_results": {"notes": ["The free electrons' plasma energy is 3.20 eV (3.6 at 24° from a, 3.3 at 33° from c and 2.6 along b). The plasmon is given for light polarised in the direction in which the crystal conducts best. That polarisation's ε₁ first rises through zero at 1.39 eV, but with an ε₂ of 16 that is too damped to count as a plasmon. The lowest zero that is sharp, or has little loss, is the plasmon at 23.60 eV.", "For light polarised in the direction in which the crystal conducts best, the ε₂ of the transitions between bands is already over 1 at 0.3 eV, the lowest energy that is looked at, so no onset is given. A clear window, in which it stays under 1 just above the plasmon, is looked for only where the plasmon lies under 5 eV.", "At 633 nm, depending on the polarisation, the reflectance runs from 44 to 50%, a contrast of 6 points.", "The absorption of a small sphere of it in water has no strong, clear peak between 0.5 and 5 eV, but rises to 42 μm² per μm³ by 5 eV. The sphere's plasmon needs ε₁ near −3.5 and a small ε₂.", "From 6.07 eV to 7.33 eV, ε₁ is negative for one polarisation and positive for another, and that is the widest of several such stretches. But to count as hyperbolic it has to be larger in size than ε₂ in both, and no such range is 0.05 eV wide. Within that stretch it comes nearest at 6.41 eV, where ε is −1.1 + 9.5i at 11° from a and 0.98 + 8.6i at 38° from c."]}, "run_times": {"this_property": ["r²SCAN single point with independent-particle optics (9 atoms, 576 k-points, 112 bands, k·p interpolation between the k-points): 62 s on 16 vCPUs (AMD EPYC)."]}}